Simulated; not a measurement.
{"formula": "CaYMn4Ge4", "space_group": "P4/mmm", "property": "relaxed structure and formation energy", "method": {"name": "r²SCAN", "program": "dft", "known_error": "On magnetic metals in our tests, it missed measured formation enthalpies by 0.08 eV per atom and volumes by 2% on average. Its competing phases and elements may have used one too. Put on one zero, their energies agreed within 0.13 meV per atom in nine of ten, but about one magnetic run in fifty ended in another state."}, "notes": ["A learned potential took the relaxation's first steps, and DFT finished it. No distortion of lower symmetry was looked for, except any that an order of spins or orbitals brings, so the crystal may be unstable against one.", "The hull is built from a list of measured and predicted phases of these elements, in the same method. Most of those were relaxed by a learned potential and then loosely by DFT, which in a few left the potential's cell as it was.", "In our tests the cohesive energies of 22 transition metals missed by 0.4 eV per atom on average, and a compound carries its elements' errors in proportion.", "The states at the Fermi level are averaged over about 0.1 eV.", "A label such as Ge1 counts that element's sites, in the structure's order.", "Our list of phases has no other structure of this formula, so none was compared.", "r²SCAN can give a metal moments that are too large, or that the real one lacks, and can choose the wrong order.", "r²SCAN's large moments on Mn made several metals' volumes over 5% too large in our tests."], "values": {"formation_energy_eV_per_atom": -0.551, "energy_above_hull_meV_per_atom": 1, "cohesive_energy_eV_per_atom": 4.01, "band_gap_eV": 0.0, "states_at_fermi_level_per_eV_per_atom": 0.28, "unenhanced_sommerfeld_coefficient_mJ_per_K2_per_mol_of_atoms": 0.67, "density_g_per_cm3": 5.74, "volume_Å3_per_atom": 18.48, "magnetic_order": "antiferromagnetic", "kind_of_order_is_decided_in_this_method": true, "net_moment_μB_per_formula_unit": 0.0, "dimensions_of_bonding": 3, "is_polar": false, "nearest_neighbours_Å": {"Ge–Ge": 2.48, "Mn–Ge": 2.51, "Y–Ge": 3.16, "Ca–Ge": 3.2}, "neighbours": {"Ca": "8 Ge at 3.20 Å and 8 Mn at 3.46 Å", "Y": "8 Ge at 3.16 Å and 8 Mn at 3.37 Å", "Mn": "4 Ge (2 at 2.51 and 2 at 2.53 Å), 4 Mn at 2.91 Å, 2 Y at 3.37 Å and 2 Ca at 3.46 Å", "Ge1": "1 Ge at 2.48 Å, 4 Mn at 2.51 Å and 4 Y at 3.16 Å", "Ge2": "4 Mn at 2.53 Å, 1 Ge at 2.63 Å and 4 Ca at 3.20 Å"}, "lowest_mixture_of_other_formulas": [{"formula": "CaMn2Ge2", "space_group": "I4/mmm", "share_of_atoms": 0.5, "formation_energy_eV_per_atom": -0.516, "structure_is_from": "the Materials Project"}, {"formula": "YMn2Ge2", "space_group": "I4/mmm", "share_of_atoms": 0.5, "formation_energy_eV_per_atom": -0.588, "structure_is_from": "the Materials Project"}], "energy_above_that_mixture_meV_per_atom": 1}, "structure": {"cell": {"a": 4.118, "c": 10.899}, "sites": [["Ca", "1a", 0, 0, 0], ["Y", "1d", 0.5, 0.5, 0.5], ["Mn", "4i", 0, 0.5, 0.2553], ["Ge", "2g", 0, 0, 0.3864], ["Ge", "2h", 0.5, 0.5, 0.1207]], "relaxed_in": "r²SCAN", "before_relaxation": {"source": "a calculated one, made by putting other elements into a structure from the Materials Project or the Crystallography Open Database and relaxing it with the learned potential PET-OMat", "space_group": "P4/mmm", "cell": {"a": 3.957, "c": 10.913}, "sites": [["Ca", "1a", 0, 0, 0], ["Y", "1d", 0.5, 0.5, 0.5], ["Mn", "4i", 0, 0.5, 0.2528], ["Ge", "2g", 0, 0, 0.3813], ["Ge", "2h", 0.5, 0.5, 0.1235]]}}, "notes_on_the_results": {"notes": ["The formation energy is relative to fcc Ca, hcp Y (ferromagnetic in r²SCAN, unlike the real metal; the moments lower it by about 40 meV per atom), antiferromagnetic δ-Mn (lower in r²SCAN than its usual form) and diamond Ge.", "It has no gap, as the valence and conduction bands overlap, by at least 0.44 eV."]}, "run_times": {"relaxation_and_ground_state": ["r²SCAN single point, 9 runs (10 atoms, spin-polarised): from 15 s (64 k-points) to 45 s (196 k-points, light settings) on 4 vCPUs (AMD EPYC), summing to 3.3 min.", "r²SCAN single point, 10 runs (spin-polarised): from 12 s (20 atoms, 98 k-points, light settings) to 30 s (20 atoms, 288 k-points) on 16 vCPUs (AMD EPYC), summing to 2.7 min.", "r²SCAN relaxation, 3 runs (spin-polarised): from 24 s (10 atoms, 196 k-points, 6 steps) to 35 s (20 atoms, 98 k-points, 6 steps) on 16 vCPUs (AMD EPYC), summing to 87 s.", "r²SCAN single point with band energies, 3 runs (20 atoms, 288 k-points, spin-polarised): from 32 s (bands at 13 k-points) to 96 s (bands at 223 k-points) on 16 vCPUs (AMD EPYC), summing to 3.1 min.", "Together these used 2.1 vCPU-hours."]}}